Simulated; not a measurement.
{"formula": "MoFeSi", "space_group": "F-43m", "property": "Mössbauer parameters", "of": {"nucleus": "57Fe"}, "method": {"name": "r²SCAN", "program": "dft", "known_error": "In our tests its isomer shifts missed 37 measured ones by 0.07 mm/s on average, and its splittings were typically a quarter off, but far more in FeSi, FeP and FeSe and where d orbitals are nearly degenerate."}, "notes": ["The parameters are for atoms at rest. Velocities are for the γ ray of 14.41 keV.", "The isomer shift is against α-iron, at room temperature, from the density at the nucleus by a straight line that is fitted to the measured shifts of 37 sites.", "The remaining notes are on the crystal's structure and ground state.", "r²SCAN puts the magnetic metals Cr, Fe and Co too low in energy beside many of their compounds, so one that has been made can seem unstable, most of all where that element is among its competing phases."], "caution": "The crystal's structure or ground state is in some doubt; see the notes after the results.", "values": {"sites": {"Fe": {"isomer_shift_mm_per_s": -0.35, "quadrupole_splitting_mm_per_s": 0}}}, "structure": {"cell": {"a": 5.502}, "sites": [["Mo", "4a", 0, 0, 0], ["Fe", "4c", 0.25, 0.25, 0.25], ["Si", "4b", 0.5, 0.5, 0.5]], "relaxed_in": "r²SCAN", "starting_structure": "a calculated one from the Open Quantum Materials Database"}, "ground_state": {"method": "r²SCAN", "program": "dft", "energy_above_hull_meV_per_atom": 110, "magnetic_order": "none"}, "notes_on_the_results": {"notes": ["By Löwdin's projections, Fe's d orbitals hold 7.03 electrons. These counts move charge from anions to cations, so they compare only between sites with like neighbours, and to about 0.03 electron.", "The remaining notes are on the crystal's structure and ground state.", "The crystal lies 110 meV per atom above another structure of this formula, one from our own calculations in space group Cmcm.", "The ground state's bands, in r²SCAN, touch or overlap only slightly, and that functional can close a real gap."]}, "run_times": {"this_property": ["r²SCAN single point with electric field gradients, 2 runs (3 atoms): 9 s (21×21×21 k-mesh) and 17 s (29×29×29 k-mesh) on 4 vCPUs (AMD EPYC).", "r²SCAN single point (3 atoms, 17×17×17 k-mesh): 7 s on 4 vCPUs (AMD EPYC).", "Together these used 2.2 vCPU-minutes."]}}